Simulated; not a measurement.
{"material": "amorphous Ti₀.₈Hf₀.₂O₂ on InP", "family": "amorphous insulators on silicon, germanium and other cubic channels", "design": {"channel": "InP", "host": "Ti", "guest": "Hf", "share": 0.2, "nitrogen": 0}, "what": "one periodic stack of amorphous Ti₀.₈Hf₀.₂O₂ and InP(001), with two interfaces", "formula": "Hf10In48Ti40O112P40", "method": "A stack is periodic, with two abrupt interfaces on InP(001), and has no native oxide, interlayer, hydrogen or fixed charge. Both of the channel's faces end in In. The insulator has just enough extra anions to take the electrons of the faces' cut bonds. The insulator was melted and quenched between the faces by the learned potential PET-MAD, with every mass set to 25 u, under restraints that keep the channel whole, its back bonds free of anions, the anions apart and the film unpolarised. Then r²SCAN relaxed it for up to about eight steps at one k-point, with the channel's inner planes held, and lined up the two sides by the potentials at their atoms. The insulator's edges are medians over 6 cells of the glass alone, which PET-MAD quenched and r²SCAN relaxed. They are from PBE0 with 1/ε∞ of exact exchange, in one snapshot of PET-MAD's zero-point and 300 K vibrations. The channel's edges are HSE06's at r²SCAN's lattice, with the valence edge raised as spin–orbit coupling raises r²SCAN's. The code is our DFT code, but for the channel's lattice and spin–orbit shift and the glass's ε∞, which are VASP's.", "check_against_measurements": {"summary": "This method failed its check, against internal photoemission from one group on 12 channels and photoemission from seven groups on silicon. Between channels, a change in the insulator's conduction edge over the channel's valence edge was 0.68 eV off (root mean square), where 0.5 was allowed and predicting no change gives 0.70. A change of insulator was 0.69 eV off for electrons, against 0.64, and 0.87 for holes, against 0.92. Without silica, both were about twice as far off as predicting no change. Against internal photoemission, the conduction edges of insulators other than silica lay 0.5 eV too low on silicon, on average, and 0.5 eV too high on germanium. Barriers for holes were 0.7 eV too high on average, and Al₂O₃'s and HfO₂'s on silicon 0.9 to 2.3 eV too high. Nine of the alloy channels weren't compared, SiGe among them. The channel's gap, which the barrier for electrons subtracts, is unchecked, as are the density, the permittivity and the bonds.", "properties": {}}, "caveats": ["The potential feels no long-range field, and it sets where the ions near the interface end up, and so the interface's dipole. Melting eight pairs again in r²SCAN moved their mean barriers by up to 0.7 eV, and the standard errors leave that out.", "A stack has a gap if r²SCAN gives it over 0.3 eV at its one k-point. The others are averaged in, and the mean is unsound if they are the majority.", "By our own rule, a cell is partly crystallised if its cations' strongest Bragg peak is over half a perfect crystal's. Glassy ones have 0.15 to 0.4 of it, and some lie between.", "The hybrid's gaps of these glasses can miss those of real films by about 2 eV either way. Silica's is 9.9 eV against a measured 8.9 (Afanas'ev and Stesmans, 2000)."], "this_stack": {"electron_barrier_ev": 1.202, "hole_barrier_ev": 2.275, "r2scan_gap_at_one_k_point_ev": 1.771}, "mean_of_all_stacks": {"electron_barrier_ev": 1.375, "hole_barrier_ev": 2.102, "percent_with_a_gap": 100.0}, "partly_crystallised": false, "strongest_bragg_peak_of_the_cations": 0.353, "mean_atom_of_the_channel_faces": {"bonds_to_insulator_anions": 2.625, "bonds_to_insulator_cations": 0.312, "bonds_along_the_face": 0.0, "share_with_under_four_bonds": 0.0}, "largest_force_left_ev_angstrom": 0.102, "quench_ps": 13.8, "structure_from_learned_potential": {"lattice_angstrom": [[11.81, 0.0, 0.0], [0.0, 11.81, 0.0], [0.0, 0.0, 33.508]], "sites_fractional": [["In", 0.9785, 0.9496, 0.4375], ["In", 0.221, 0.2665, 0.4551], ["In", 0.0234, 0.5177, 0.4425], ["In", 0.2543, 0.7547, 0.4479], ["In", 0.4794, 0.9985, 0.4383], ["In", 0.7168, 0.2249, 0.4373], ["In", 0.4978, 0.5006, 0.4441], ["In", 0.7323, 0.7434, 0.4347], ["P", 0.1233, 0.3758, 0.3979], ["P", 0.3531, 0.1359, 0.402], ["P", 0.1303, 0.8653, 0.3941], ["P", 0.3738, 0.6255, 0.3976], ["P", 0.6202, 0.3741, 0.3952], ["P", 0.873, 0.1145, 0.3996], ["P", 0.6157, 0.8807, 0.3934], ["P", 0.8754, 0.6207, 0.3986], ["In", 0.9966, 0.2464, 0.3549], ["In", 0.2492, 0.003, 0.353], ["In", 0.9975, 0.7458, 0.3516], ["In", 0.2513, 0.4999, 0.3538], ["In", 0.4911, 0.2454, 0.3537], ["In", 0.7489, 0.9996, 0.3519], ["In", 0.4957, 0.7465, 0.3524], ["In", 0.7496, 0.4962, 0.3524], ["P", 0.125, 0.125, 0.3084], ["P", 0.375, 0.375, 0.3084], ["P", 0.125, 0.625, 0.3084], ["P", 0.375, 0.875, 0.3084], ["P", 0.625, 0.125, 0.3084], ["P", 0.875, 0.375, 0.3084], ["P", 0.625, 0.625, 0.3084], ["P", 0.875, 0.875, 0.3084], ["In", 0.0, 0.0, 0.2643], ["In", 0.25, 0.25, 0.2643], ["In", 0.0, 0.5, 0.2643], ["In", 0.25, 0.75, 0.2643], ["In", 0.5, 0.0, 0.2643], ["In", 0.75, 0.25, 0.2643], ["In", 0.5, 0.5, 0.2643], ["In", 0.75, 0.75, 0.2643], ["P", 0.125, 0.375, 0.2203], ["P", 0.375, 0.125, 0.2203], ["P", 0.125, 0.875, 0.2203], ["P", 0.375, 0.625, 0.2203], ["P", 0.625, 0.375, 0.2203], ["P", 0.875, 0.125, 0.2203], ["P", 0.625, 0.875, 0.2203], ["P", 0.875, 0.625, 0.2203], ["In", 0.0, 0.25, 0.1762], ["In", 0.25, 0.0, 0.1762], ["In", 0.0, 0.75, 0.1762], ["In", 0.25, 0.5, 0.1762], ["In", 0.5, 0.25, 0.1762], ["In", 0.75, 0.0, 0.1762], ["In", 0.5, 0.75, 0.1762], ["In", 0.75, 0.5, 0.1762], ["P", 0.125, 0.125, 0.1322], ["P", 0.375, 0.375, 0.1322], ["P", 0.125, 0.625, 0.1322], ["P", 0.375, 0.875, 0.1322], ["P", 0.625, 0.125, 0.1322], ["P", 0.875, 0.375, 0.1322], ["P", 0.625, 0.625, 0.1322], ["P", 0.875, 0.875, 0.1322], ["In", 0.0066, 0.9982, 0.0858], ["In", 0.2502, 0.249, 0.0866], ["In", 0.9984, 0.5022, 0.0884], ["In", 0.2484, 0.7566, 0.0891], ["In", 0.5054, 0.9936, 0.0857], ["In", 0.7569, 0.2427, 0.0889], ["In", 0.4997, 0.4988, 0.0894], ["In", 0.751, 0.7521, 0.0863], ["P", 0.1171, 0.3749, 0.0438], ["P", 0.3842, 0.1256, 0.0435], ["P", 0.1399, 0.8813, 0.0409], ["P", 0.3838, 0.6362, 0.0497], ["P", 0.6324, 0.3744, 0.0481], ["P", 0.8839, 0.1303, 0.0413], ["P", 0.6332, 0.8725, 0.0362], ["P", 0.8893, 0.6374, 0.0425], ["In", 0.9617, 0.2944, 0.9968], ["In", 0.2567, 0.0228, 0.9929], ["In", 0.0393, 0.7376, 0.9943], ["In", 0.2497, 0.5166, 0.0106], ["In", 0.5345, 0.2345, 0.0039], ["In", 0.7876, 0.985, 0.9956], ["In", 0.5078, 0.7338, 0.9951], ["In", 0.7474, 0.5116, 0.0084], ["O", 0.0982, 0.9877, 0.6501], ["O", 0.2731, 0.2256, 0.8018], ["O", 0.2092, 0.0117, 0.5134], ["Ti", 0.8276, 0.7377, 0.5758], ["Ti", 0.5557, 0.5983, 0.5745], ["Ti", 0.6246, 0.3961, 0.6635], ["O", 0.8922, 0.994, 0.6238], ["O", 0.8311, 0.1546, 0.7186], ["O", 0.7474, 0.8727, 0.5704], ["O", 0.1131, 0.8266, 0.4813], ["Ti", 0.8694, 0.532, 0.5296], ["Ti", 0.6311, 0.599, 0.9215], ["O", 0.7562, 0.4949, 0.4894], ["Hf", 0.4391, 0.3296, 0.5251], ["O", 0.0641, 0.2307, 0.4816], ["O", 0.5121, 0.4222, 0.7016], ["O", 0.8489, 0.3846, 0.8698], ["O", 0.8388, 0.8598, 0.4639], ["O", 0.5642, 0.5456, 0.7683], ["O", 0.5637, 0.3349, 0.6188], ["Ti", 0.6086, 0.0573, 0.5189], ["O", 0.643, 0.5657, 0.6684], ["O", 0.4596, 0.1167, 0.6368], ["Ti", 0.0338, 0.1298, 0.6133], ["Hf", 0.3622, 0.56, 0.8598], ["Ti", 0.2904, 0.9038, 0.7345], ["O", 0.6711, 0.4377, 0.9236], ["O", 0.3696, 0.6969, 0.9592], ["Hf", 0.3861, 0.8411, 0.8141], ["O", 0.927, 0.8738, 0.9737], ["O", 0.4125, 0.9324, 0.6839], ["O", 0.5768, 0.0215, 0.5832], ["Ti", 0.8968, 0.194, 0.7703], ["O", 0.9366, 0.8412, 0.5443], ["Ti", 0.5349, 0.4153, 0.7938], ["O", 0.5177, 0.7237, 0.5472], ["Ti", 0.29, 0.7919, 0.929], ["O", 0.5017, 0.2637, 0.9423], ["O", 0.1887, 0.5786, 0.556], ["O", 0.8156, 0.7871, 0.6421], ["O", 0.3771, 0.8396, 0.8808], ["O", 0.5892, 0.8525, 0.6344], ["O", 0.608, 0.1061, 0.4661], ["Ti", 0.3224, 0.0837, 0.5369], ["Ti", 0.971, 0.8955, 0.6545], ["O", 0.8066, 0.9343, 0.8387], ["O", 0.9665, 0.011, 0.4983], ["O", 0.2987, 0.387, 0.6269], ["O", 0.5216, 0.547, 0.8844], ["O", 0.9846, 0.4869, 0.5008], ["Ti", 0.1653, 0.1301, 0.7788], ["Ti", 0.558, 0.1881, 0.5983], ["O", 0.5722, 0.4665, 0.5477], ["O", 0.1088, 0.0532, 0.9526], ["O", 0.5809, 0.7587, 0.9239], ["Ti", 0.9443, 0.0224, 0.8348], ["Ti", 0.27, 0.7168, 0.665], ["O", 0.3706, 0.6537, 0.496], ["O", 0.6256, 0.0969, 0.8161], ["Ti", 0.6786, 0.952, 0.8134], ["O", 0.5594, 0.3636, 0.4822], ["O", 0.25, 0.643, 0.8961], ["O", 0.1952, 0.6108, 0.63], ["O", 0.4022, 0.4336, 0.8191], ["O", 0.3607, 0.2392, 0.6869], ["O", 0.3105, 0.9992, 0.5879], ["Ti", 0.8136, 0.9943, 0.7269], ["Ti", 0.5183, 0.7734, 0.4958], ["O", 0.1992, 0.2206, 0.8791], ["Ti", 0.7956, 0.22, 0.6655], ["O", 0.4084, 0.8506, 0.4646], ["O", 0.6305, 0.8931, 0.5023], ["O", 0.7961, 0.2664, 0.4917], ["O", 0.6848, 0.2237, 0.8877], ["O", 0.0453, 0.2205, 0.7629], ["O", 0.3812, 0.3906, 0.8982], ["O", 0.1902, 0.3721, 0.9401], ["O", 0.3784, 0.6466, 0.6927], ["O", 0.2299, 0.0452, 0.7393], ["O", 0.9993, 0.2505, 0.9393], ["Ti", 0.5289, 0.8679, 0.8919], ["Hf", 0.5531, 0.3534, 0.8909], ["O", 0.8916, 0.1677, 0.8353], ["Ti", 0.8162, 0.9109, 0.517], ["O", 0.8831, 0.0342, 0.776], ["Ti", 0.2726, 0.5462, 0.5047], ["O", 0.9409, 0.1996, 0.6491], ["O", 0.3772, 0.4044, 0.9906], ["O", 0.588, 0.2179, 0.542], ["O", 0.711, 0.1494, 0.6225], ["Hf", 0.5573, 0.9227, 0.7156], ["O", 0.3836, 0.6758, 0.8204], ["O", 0.3957, 0.22, 0.5765], ["O", 0.1341, 0.5945, 0.9714], ["O", 0.4465, 0.8582, 0.7567], ["O", 0.9223, 0.9069, 0.7063], ["O", 0.4497, 0.0282, 0.5158], ["O", 0.0648, 0.7892, 0.6284], ["O", 0.7717, 0.0587, 0.5266], ["Ti", 0.3492, 0.322, 0.9484], ["Ti", 0.4766, 0.1434, 0.8075], ["O", 0.8018, 0.3037, 0.7872], ["O", 0.6295, 0.2461, 0.6892], ["O", 0.4353, 0.5833, 0.6085], ["O", 0.1266, 0.8192, 0.9385], ["O", 0.8596, 0.4235, 0.9704], ["O", 0.9943, 0.9665, 0.8826], ["O", 0.6868, 0.6542, 0.6001], ["O", 0.5757, 0.003, 0.9083], ["Ti", 0.4934, 0.2255, 0.7147], ["O", 0.7784, 0.6149, 0.9099], ["Ti", 0.1006, 0.6743, 0.5866], ["O", 0.4494, 0.2341, 0.8519], ["O", 0.6934, 0.9231, 0.7587], ["O", 0.633, 0.3764, 0.8349], ["Ti", 0.0861, 0.9102, 0.5237], ["O", 0.9538, 0.6262, 0.5777], ["O", 0.9843, 0.5306, 0.9065], ["O", 0.3387, 0.9161, 0.9551], ["O", 0.3132, 0.8207, 0.6272], ["O", 0.1796, 0.1864, 0.6237], ["O", 0.2148, 0.4502, 0.8587], ["O", 0.5904, 0.6682, 0.4643], ["O", 0.6079, 0.7505, 0.7033], ["O", 0.7893, 0.6786, 0.5298], ["O", 0.5106, 0.0841, 0.7364], ["O", 0.703, 0.9842, 0.6838], ["Hf", 0.9369, 0.1802, 0.5123], ["Ti", 0.1749, 0.9147, 0.6064], ["Ti", 0.68, 0.1065, 0.9261], ["Ti", 0.2936, 0.3081, 0.8484], ["O", 0.6201, 0.6009, 0.9779], ["Ti", 0.6973, 0.3828, 0.5165], ["O", 0.5691, 0.8576, 0.8376], ["O", 0.6561, 0.1259, 0.9802], ["O", 0.3212, 0.2176, 0.5043], ["Ti", 0.1399, 0.2084, 0.9292], ["Hf", 0.4406, 0.9479, 0.6245], ["O", 0.5005, 0.2797, 0.7689], ["O", 0.3425, 0.4492, 0.5497], ["Ti", 0.678, 0.7238, 0.6518], ["Ti", 0.3, 0.5128, 0.5987], ["O", 0.1704, 0.5946, 0.4661], ["O", 0.246, 0.8555, 0.7826], ["Ti", 0.3216, 0.2338, 0.6333], ["O", 0.1589, 0.8053, 0.562], ["O", 0.2079, 0.8062, 0.7023], ["O", 0.0848, 0.0032, 0.5763], ["Ti", 0.0216, 0.9359, 0.9342], ["O", 0.8038, 0.4167, 0.5561], ["O", 0.273, 0.1874, 0.9616], ["O", 0.3407, 0.4216, 0.4755], ["O", 0.9802, 0.1972, 0.568], ["Hf", 0.5265, 0.592, 0.7129], ["Ti", 0.8443, 0.473, 0.9154], ["O", 0.0872, 0.0397, 0.8124], ["Hf", 0.7191, 0.9738, 0.6191], ["O", 0.7809, 0.3686, 0.6616], ["Ti", 0.775, 0.2837, 0.8421], ["Hf", 0.1441, 0.5183, 0.9138], ["O", 0.8089, 0.0344, 0.9344], ["O", 0.401, 0.0195, 0.8163]]}, "structure_after_r2scan": {"lattice_angstrom": [[11.81, 0.0, 0.0], [0.0, 11.81, 0.0], [0.0, 0.0, 33.508]], "sites_fractional": [["In", 0.9679, 0.9599, 0.4351], ["In", 0.2132, 0.2326, 0.4528], ["In", 0.0309, 0.5106, 0.4429], ["In", 0.2575, 0.7522, 0.4482], ["In", 0.4864, 0.9903, 0.435], ["In", 0.699, 0.2325, 0.4419], ["In", 0.5075, 0.4981, 0.442], ["In", 0.7343, 0.7369, 0.4355], ["P", 0.1288, 0.3675, 0.3989], ["P", 0.3554, 0.1278, 0.401], ["P", 0.1268, 0.8674, 0.3968], ["P", 0.3743, 0.6253, 0.3981], ["P", 0.6208, 0.3752, 0.3929], ["P", 0.862, 0.1231, 0.4008], ["P", 0.6219, 0.8737, 0.3922], ["P", 0.8805, 0.6168, 0.3996], ["In", 0.9951, 0.2456, 0.3553], ["In", 0.2458, 0.9984, 0.3527], ["In", 0.9985, 0.7469, 0.3525], ["In", 0.2518, 0.4993, 0.3543], ["In", 0.4898, 0.2445, 0.3531], ["In", 0.7503, 0.001, 0.3517], ["In", 0.494, 0.7445, 0.352], ["In", 0.7532, 0.4992, 0.352], ["P", 0.125, 0.125, 0.3084], ["P", 0.375, 0.375, 0.3084], ["P", 0.125, 0.625, 0.3084], ["P", 0.375, 0.875, 0.3084], ["P", 0.625, 0.125, 0.3084], ["P", 0.875, 0.375, 0.3084], ["P", 0.625, 0.625, 0.3084], ["P", 0.875, 0.875, 0.3084], ["In", 0.0, 0.0, 0.2643], ["In", 0.25, 0.25, 0.2643], ["In", 0.0, 0.5, 0.2643], ["In", 0.25, 0.75, 0.2643], ["In", 0.5, 0.0, 0.2643], ["In", 0.75, 0.25, 0.2643], ["In", 0.5, 0.5, 0.2643], ["In", 0.75, 0.75, 0.2643], ["P", 0.125, 0.375, 0.2203], ["P", 0.375, 0.125, 0.2203], ["P", 0.125, 0.875, 0.2203], ["P", 0.375, 0.625, 0.2203], ["P", 0.625, 0.375, 0.2203], ["P", 0.875, 0.125, 0.2203], ["P", 0.625, 0.875, 0.2203], ["P", 0.875, 0.625, 0.2203], ["In", 0.0, 0.25, 0.1762], ["In", 0.25, 0.0, 0.1762], ["In", 0.0, 0.75, 0.1762], ["In", 0.25, 0.5, 0.1762], ["In", 0.5, 0.25, 0.1762], ["In", 0.75, 0.0, 0.1762], ["In", 0.5, 0.75, 0.1762], ["In", 0.75, 0.5, 0.1762], ["P", 0.125, 0.125, 0.1322], ["P", 0.375, 0.375, 0.1322], ["P", 0.125, 0.625, 0.1322], ["P", 0.375, 0.875, 0.1322], ["P", 0.625, 0.125, 0.1322], ["P", 0.875, 0.375, 0.1322], ["P", 0.625, 0.625, 0.1322], ["P", 0.875, 0.875, 0.1322], ["In", 0.0046, 0.999, 0.0858], ["In", 0.248, 0.2491, 0.0873], ["In", 0.9977, 0.5024, 0.0882], ["In", 0.2477, 0.7559, 0.0894], ["In", 0.5072, 0.993, 0.0862], ["In", 0.756, 0.2432, 0.0887], ["In", 0.4967, 0.5034, 0.0895], ["In", 0.7495, 0.753, 0.0857], ["P", 0.1159, 0.3738, 0.0436], ["P", 0.3816, 0.1246, 0.0454], ["P", 0.1381, 0.8804, 0.0415], ["P", 0.3813, 0.6391, 0.0479], ["P", 0.6308, 0.3792, 0.0493], ["P", 0.8816, 0.1303, 0.0404], ["P", 0.6302, 0.8731, 0.0358], ["P", 0.8861, 0.6357, 0.0415], ["In", 0.9593, 0.2949, 0.9968], ["In", 0.2671, 0.0121, 0.9947], ["In", 0.0375, 0.736, 0.996], ["In", 0.2511, 0.5119, 0.0104], ["In", 0.5217, 0.2459, 0.0068], ["In", 0.7768, 0.9916, 0.9944], ["In", 0.4938, 0.7467, 0.9927], ["In", 0.7405, 0.513, 0.0069], ["O", 0.098, 0.9892, 0.6522], ["O", 0.2415, 0.2345, 0.8024], ["O", 0.2073, 0.0161, 0.5141], ["Ti", 0.8255, 0.7335, 0.5772], ["Ti", 0.5605, 0.5926, 0.5744], ["Ti", 0.6203, 0.3894, 0.6637], ["O", 0.8925, 0.9897, 0.6258], ["O", 0.821, 0.1435, 0.719], ["O", 0.7516, 0.8705, 0.5706], ["O", 0.1259, 0.8161, 0.4852], ["Ti", 0.8747, 0.5352, 0.53], ["Ti", 0.625, 0.6067, 0.9229], ["O", 0.7613, 0.4973, 0.4898], ["Hf", 0.4448, 0.3287, 0.524], ["O", 0.0575, 0.211, 0.4798], ["O", 0.5034, 0.4146, 0.7005], ["O", 0.8356, 0.3884, 0.8694], ["O", 0.8396, 0.8552, 0.4636], ["O", 0.5522, 0.5421, 0.7671], ["O", 0.5662, 0.3312, 0.6179], ["Ti", 0.6073, 0.0447, 0.5189], ["O", 0.6346, 0.5597, 0.6681], ["O", 0.4569, 0.116, 0.6346], ["Ti", 0.0308, 0.128, 0.6135], ["Hf", 0.3565, 0.56, 0.8613], ["Ti", 0.2713, 0.9012, 0.7404], ["O", 0.6639, 0.4436, 0.9253], ["O", 0.3766, 0.6682, 0.9524], ["Hf", 0.3787, 0.8437, 0.8175], ["O", 0.9278, 0.8833, 0.9731], ["O", 0.4142, 0.9374, 0.6827], ["O", 0.5804, 0.0149, 0.5848], ["Ti", 0.8762, 0.1869, 0.772], ["O", 0.9413, 0.8387, 0.5451], ["Ti", 0.5212, 0.4147, 0.7942], ["O", 0.5262, 0.7174, 0.5477], ["Ti", 0.2922, 0.7743, 0.93], ["O", 0.5028, 0.2619, 0.9413], ["O", 0.1923, 0.5804, 0.5569], ["O", 0.8049, 0.7903, 0.6433], ["O", 0.3714, 0.8421, 0.8835], ["O", 0.5839, 0.8402, 0.6316], ["O", 0.6035, 0.0975, 0.4668], ["Ti", 0.3218, 0.0879, 0.5377], ["Ti", 0.9741, 0.8965, 0.6575], ["O", 0.8033, 0.9268, 0.8447], ["O", 0.9678, 0.0005, 0.498], ["O", 0.3003, 0.3845, 0.6273], ["O", 0.5173, 0.5519, 0.8846], ["O", 0.9891, 0.4884, 0.5015], ["Ti", 0.1431, 0.1324, 0.7794], ["Ti", 0.5617, 0.1815, 0.598], ["O", 0.5714, 0.462, 0.5454], ["O", 0.1215, 0.0469, 0.9557], ["O", 0.58, 0.7691, 0.9243], ["Ti", 0.9311, 0.0234, 0.8404], ["Ti", 0.2601, 0.7168, 0.6668], ["O", 0.3675, 0.6681, 0.499], ["O", 0.6257, 0.0971, 0.8178], ["Ti", 0.6841, 0.9539, 0.8141], ["O", 0.5752, 0.3468, 0.4812], ["O", 0.2376, 0.6435, 0.8949], ["O", 0.1946, 0.6089, 0.6305], ["O", 0.3889, 0.4383, 0.8188], ["O", 0.3563, 0.2306, 0.6859], ["O", 0.3077, 0.9975, 0.5888], ["Ti", 0.7994, 0.9851, 0.7282], ["Ti", 0.5145, 0.7671, 0.4957], ["O", 0.2001, 0.2149, 0.8813], ["Ti", 0.7938, 0.2138, 0.6664], ["O", 0.4126, 0.8504, 0.4634], ["O", 0.6273, 0.8881, 0.5027], ["O", 0.7985, 0.2659, 0.4932], ["O", 0.6724, 0.2291, 0.8881], ["O", 0.023, 0.2172, 0.7616], ["O", 0.3783, 0.3938, 0.8989], ["O", 0.1896, 0.368, 0.9422], ["O", 0.3682, 0.6419, 0.6925], ["O", 0.2149, 0.0449, 0.742], ["O", 0.001, 0.2397, 0.9409], ["Ti", 0.5232, 0.8781, 0.8934], ["Hf", 0.5491, 0.362, 0.8916], ["O", 0.8774, 0.1687, 0.8377], ["Ti", 0.8229, 0.9031, 0.5169], ["O", 0.8453, 0.0304, 0.7808], ["Ti", 0.2811, 0.5482, 0.5059], ["O", 0.9391, 0.1966, 0.6504], ["O", 0.3799, 0.3942, 0.9922], ["O", 0.5886, 0.21, 0.5433], ["O", 0.7125, 0.1408, 0.6241], ["Hf", 0.5437, 0.9183, 0.719], ["O", 0.3807, 0.6793, 0.8227], ["O", 0.3924, 0.2185, 0.575], ["O", 0.1342, 0.5923, 0.9715], ["O", 0.4265, 0.8576, 0.7582], ["O", 0.9164, 0.9067, 0.709], ["O", 0.4479, 0.0252, 0.5191], ["O", 0.0631, 0.7877, 0.6308], ["O", 0.7743, 0.0526, 0.5245], ["Ti", 0.3484, 0.3183, 0.9481], ["Ti", 0.4783, 0.1408, 0.8061], ["O", 0.7833, 0.2973, 0.7872], ["O", 0.6217, 0.2389, 0.6893], ["O", 0.4389, 0.5782, 0.6077], ["O", 0.1323, 0.8141, 0.9399], ["O", 0.8544, 0.4216, 0.9695], ["O", 0.9926, 0.9833, 0.8877], ["O", 0.692, 0.6468, 0.6005], ["O", 0.5406, 0.0165, 0.9124], ["Ti", 0.4861, 0.2236, 0.7148], ["O", 0.774, 0.6184, 0.9117], ["Ti", 0.1027, 0.6737, 0.5878], ["O", 0.4389, 0.2375, 0.8484], ["O", 0.6804, 0.9095, 0.7604], ["O", 0.6218, 0.3804, 0.8348], ["Ti", 0.0898, 0.9061, 0.524], ["O", 0.9545, 0.6267, 0.5777], ["O", 0.9799, 0.5248, 0.9066], ["O", 0.3532, 0.88, 0.9663], ["O", 0.3096, 0.8192, 0.6298], ["O", 0.1771, 0.1853, 0.6215], ["O", 0.2086, 0.4471, 0.8611], ["O", 0.5887, 0.6636, 0.4643], ["O", 0.5932, 0.7456, 0.703], ["O", 0.7913, 0.6816, 0.5294], ["O", 0.5054, 0.0832, 0.7403], ["O", 0.6898, 0.9742, 0.6855], ["Hf", 0.93, 0.1685, 0.5128], ["Ti", 0.1743, 0.9155, 0.6077], ["Ti", 0.6481, 0.1194, 0.9298], ["Ti", 0.2852, 0.3066, 0.8483], ["O", 0.6147, 0.6098, 0.9782], ["Ti", 0.7042, 0.3849, 0.5173], ["O", 0.5637, 0.8704, 0.839], ["O", 0.6428, 0.1335, 0.9847], ["O", 0.3239, 0.2193, 0.5018], ["Ti", 0.1433, 0.2019, 0.9312], ["Hf", 0.4393, 0.9456, 0.6242], ["O", 0.4868, 0.2799, 0.7686], ["O", 0.3396, 0.443, 0.5503], ["Ti", 0.6696, 0.7198, 0.6525], ["Ti", 0.3016, 0.5104, 0.5987], ["O", 0.1802, 0.5836, 0.4661], ["O", 0.2318, 0.8561, 0.7889], ["Ti", 0.32, 0.2308, 0.6314], ["O", 0.1621, 0.8048, 0.5647], ["O", 0.1987, 0.8048, 0.7055], ["O", 0.0818, 0.0003, 0.5776], ["Ti", 0.0316, 0.9329, 0.9369], ["O", 0.8078, 0.4215, 0.5572], ["O", 0.2823, 0.1805, 0.9609], ["O", 0.372, 0.4373, 0.4785], ["O", 0.9744, 0.1919, 0.5682], ["Hf", 0.5166, 0.585, 0.7116], ["Ti", 0.8366, 0.4752, 0.9157], ["O", 0.0647, 0.0388, 0.8119], ["Hf", 0.7197, 0.9629, 0.621], ["O", 0.7767, 0.3627, 0.6637], ["Ti", 0.762, 0.2835, 0.8435], ["Hf", 0.1387, 0.5141, 0.9151], ["O", 0.7707, 0.0364, 0.9334], ["O", 0.3943, 0.0231, 0.8161]]}, "definitions": "The barrier for holes is the channel's valence edge less the insulator's, and that for electrons is the insulator's conduction edge less the channel's. By our own rule, the glass's valence edge passes over one filled level for every 20 anions, which in oxides usually puts it 0.2 to 0.7 eV under the highest, and with nitrogen can put it further. Its conduction edge passes over up to as many empty levels that are spread over fewer than ten atoms.", "run_times": ["r²SCAN and HSE06 on the channel's crystal in our DFT code (8 atoms): 28 s on 16 vCPUs (AMD EPYC).", "melt, quench and vibrations of the glass with PET-MAD, 6 runs (105 atoms): 1,801 to 2,863 s each on 4 vCPUs (AMD EPYC).", "r²SCAN relaxation of the glass in our DFT code, 6 runs (105 atoms): 238 to 705 s each on 16 vCPUs (AMD EPYC, Intel Xeon).", "levels of the glass in our DFT code, once with HSE06 and twice with dielectric-dependent PBE0, 6 runs (105 atoms): 349 to 1,155 s each on 16 vCPUs (AMD EPYC, Intel Xeon).", "melt and quench of the insulator on the channel with PET-MAD, 10 runs (250 atoms): 639 to 1,597 s each on 16 vCPUs (AMD EPYC, Intel Xeon).", "r²SCAN relaxation of the stack in our DFT code, 10 runs (250 atoms): 276 to 652 s each on 16 vCPUs (AMD EPYC, Intel Xeon)."]}